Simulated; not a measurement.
{"formula": "La7RuPt4", "space_group": "Cm", "property": "orbital make-up of the electronic states", "method": {"name": "r²SCAN, with Löwdin's projections of the states", "program": "our DFT code", "known_error": "In our tests on 61 crystals, our DFT code and VASP agreed within 0.05 eV on a centre and 1 point on a share nine times in ten, but another choice of orbitals often changes a share by 10 to 60% of itself, and typically moves a centre by 0.1 eV, or by 0.3 for an early metal's d and 0.7 for a metal's p."}, "notes": ["Our DFT code projects the states on free atoms' orbitals, made orthogonal by Löwdin's method, and our own script averages over energy, so counts and shares are approximate.", "A shell's centre is the mean energy of the middle 80% of its filled states, over all its element's atoms, and its marks are the means around their 10% and 90% points. Its count includes its share of the bonds, so a formally empty shell has one too.", "Energies are from the Fermi level, and states are counted down to −12 eV, or −17 for La 5d. A shell may have gaps between its marks, so its centre is a mean and needn't be a level. Weight in a distant band can pull a mark far out, and the centre too.", "Densities of states are of both spins, and are converged to about 5%, except beside narrow peaks and in dips. Those at the Fermi level are averaged over about 0.1 eV, so beside a steep edge they take in its tail.", "The rest of the states lies in shells that aren't named, such as most elements' outer s, or in no orbital, as between the atoms. Most metals' empty p shells aren't projected on, so their neighbours' counts and shares take in part of that weight.", "The d shell of La is wide enough to take in part of the neighbours' states, so its weight in the filled states and at the Fermi level can be too high.", "The f shell of La is empty in the free atom, so its count is mixed in from other states, and its weight in the filled states and at the Fermi level depends much on the projection.", "These states are calculated without spin–orbit coupling, which would split Pt 5d."], "structure": {"cell": {"a": 13.884, "b": 4.142, "c": 12.629, "beta": 105.9}, "sites": [["La", "2a", 0, 0, 0], ["La", "2a", 0.0692, 0, 0.307], ["La", "2a", 0.2296, 0, 0.8682], ["La", "2a", 0.3803, 0, 0.4098], ["La", "2a", 0.4741, 0, 0.7251], ["La", "2a", 0.686, 0, 0.578], ["La", "2a", 0.7633, 0, 0.1367], ["Ru", "2a", 0.6237, 0, 0.9393], ["Pt", "2a", 0.0306, 0, 0.5416], ["Pt", "2a", 0.4235, 0, 0.1745], ["Pt", "2a", 0.725, 0, 0.3594], ["Pt", "2a", 0.8468, 0, 0.7857]], "relaxed_in": "r²SCAN", "starting_structure": "a calculated one from the Alexandria database"}, "values": {"filled_shells": {"La 5d": {"electrons_per_atom": 2.1, "centre_eV": -2.29, "lower_mark_eV": -4.2, "upper_mark_eV": -0.3}, "La 4f": {"electrons_per_atom": 0.2, "centre_eV": -2.3, "lower_mark_eV": -3.9, "upper_mark_eV": -0.3}, "Ru 4d": {"electrons_per_atom": 7.5, "centre_eV": -1.94, "lower_mark_eV": -2.6, "upper_mark_eV": -1.3}, "Pt 5d": {"electrons_per_atom": 8.9, "centre_eV": -3.61, "lower_mark_eV": -4.2, "upper_mark_eV": -3.1}}, "states_at_the_fermi_level_per_eV_per_atom": 0.69, "mean_states_per_eV_per_atom_in_ranges_from_the_fermi_level": {"−1.5 to 0 eV": 0.56, "−0.3 to 0 eV": 0.66, "0 to 0.3 eV": 0.71, "0 to 1.5 eV": 1.22}, "shares_at_the_fermi_level_percent": {"La 5d": 65, "La 4f": 7, "Pt 5d": 3, "Ru 4d": 2, "the rest": 22}, "states_at_the_fermi_level_per_eV_per_atom_of_its_element": {"La 5d": 0.78, "La 4f": 0.082, "Ru 4d": 0.17, "Pt 5d": 0.073}}, "ground_state": {"method": "r²SCAN", "program": "our DFT code", "energy_above_hull_meV_per_atom": 26, "magnetic_order": "none"}, "notes_on_the_results": {"notes": ["Within 1.5 eV of the Fermi level the density of states, per eV and atom and averaged over about 0.1 eV, is highest (1.82) at +1.40 eV. Within 1.5 eV of the Fermi level it is lowest (0.45) at −0.65 eV."]}, "run_times": {"this_property": ["Our DFT code, r²SCAN single point with density of states (12 atoms, 243 k-points, 1,734-point k-mesh for the density of states): 4.5 min on 16 vCPUs (AMD EPYC)."]}}